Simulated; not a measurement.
{"formula": "NbVO4", "space_group": "P2/c", "property": "band gap and magnetic moments under pressure", "method": {"name": "r²SCAN+U (U = 1 eV on V), from cells of slightly less and more volume with the shape and atoms relaxed, at 0 K", "program": "dft", "known_error": "In our tests of r²SCAN on nine mostly stiff crystals without moments, the gap's dE/d ln V was on average 1.0 eV from the measured one and its dE/dP 7 meV per GPa, though a soft crystal's error per GPa can be many times that, and those tests say nothing of a magnet's slopes."}, "notes": ["The remaining notes are on the crystal's structure and ground state.", "In our tests on oxides, the gap in r²SCAN with a U missed measured ones by 0.5 eV on average, and was about as often too wide as too narrow.", "r²SCAN+U can choose the wrong magnetic order, or give one to a crystal that really has none."], "caution": "Some of these results are doubtful; see the notes after them.", "structure": {"cell": {"a": 4.655, "b": 5.588, "c": 5.044, "beta": 91.82}, "sites": [["Nb", "2e", 0, 0.1814, 0.25], ["V", "2f", 0.5, 0.6566, 0.25], ["O", "4g", 0.2245, 0.1164, 0.5816], ["O", "4g", 0.2696, 0.3831, 0.0891]], "relaxed_in": "r²SCAN+U (U = 1 eV on V)", "starting_structure": "a calculated one from the Open Quantum Materials Database"}, "values": {"gap_slope_with_pressure_meV_per_GPa": null, "gap_slope_with_log_volume_eV": null, "least_direct_gap_slope_with_log_volume_eV": null, "log_moment_slope_with_log_volume": 0.33, "hydrostatic_bulk_modulus_GPa": 210}, "ground_state": {"method": "r²SCAN+U", "program": "dft", "energy_above_hull_meV_per_atom": 0, "band_gap_eV": 1.44, "magnetic_order": "antiferromagnetic"}, "notes_on_the_results": {"notes": ["With 2% less and more volume (steps of 0.02 in ln V), and the shape and atoms relaxed, in the same magnetic order, the pressure changes by +4.36 and −4.05 GPa, which is a bulk modulus of 210 GPa. Each 1% of volume changes a by 0.30%, b by 0.36% and c by 0.34%, and the angles too.", "The r²SCAN+U gap changes by −45 meV when squeezed and by +34 meV when stretched. Those make no single slope. The squeezed side alone gives a dE/d ln V of 2.25 eV and the stretched side 1.72, and neither counts as a result.", "The least direct gap changes by −56 meV when squeezed and by −1 meV when stretched. Those make no single slope. The squeezed side alone gives a dE/d ln V of 2.78 eV and the stretched side −0.03, and neither counts as a result.", "The integral of the spin density's size, which is 0.34 μB per atom, changes by −0.66% when squeezed and by +0.66% when stretched, so d ln m/d ln V is 0.33."]}, "run_times": {"this_property": ["r²SCAN+U relaxation in a fixed cell, 7 runs (24 atoms, 150 k-points, spin-polarised): from 30 s (1 step) to 95 s (6 steps) on 16 vCPUs (AMD EPYC), summing to 7.8 min.", "r²SCAN+U single point with band energies, 3 runs (24 atoms, 150 k-points, spin-polarised): from 27 s to 31 s (both of those: bands at 46 k-points) on 16 vCPUs (AMD EPYC), summing to 88 s.", "Together these used 2.5 vCPU-hours."]}}